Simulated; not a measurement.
{"formula": "TmPt3", "space_group": "Pm-3m", "property": "relaxed structure and ground state", "method": {"name": "BEEF-vdW", "program": "VASP 6.6.1", "in_general": "The crystal is relaxed with density functional theory in VASP, a plane-wave PAW code, using BEEF-vdW, a nonlocal van der Waals functional that was trained on molecules, solids and surfaces, with spin. DFT starts from a learned potential's guess (PET-MAD or PET-OMat) where that lies near the starting structure, and from the starting structure too where the guess goes far. A few collinear magnetic orders are tried wherever a moment survives, and the relaxation keeps the starting symmetry unless such an order lowers it. All this is at 0 K, for perfectly ordered crystals, without zero-point energy, spin–orbit coupling or a Hubbard U. VASP gives the energies, forces and stresses, and our own optimiser moves the atoms and the cell, with the stress corrected for the finite cutoff.", "caveats": ["Holding 4f in the core can leave false steps in formation energy against La and Lu, which keep it in the valence. We haven't measured them in BEEF-vdW. A frozen 4f shell overstates the lanthanides' contraction. In our r²SCAN tests against measured cells, insulators' volumes were typically 2% too large with Pr or Nd and 1 to 2% too small with Dy to Tm, against 0.5% too large with Y, La or Lu.", "Our PAW files hold the 4f electrons of Tm in the core, as those of a trivalent ion, so its 4f moments and levels are left out unless a method treats that shell by name."]}, "notes": ["Tm is calculated as trivalent, with its 4f electrons held in the core, so their moment and levels are left out.", "Holding 4f in the core can leave false steps in formation energy against La and Lu, which keep it in the valence. We haven't measured them in BEEF-vdW. A frozen 4f shell overstates the lanthanides' contraction. In our r²SCAN tests against measured cells, insulators' volumes were typically 2% too large with Pr or Nd and 1 to 2% too small with Dy to Tm, against 0.5% too large with Y, La or Lu."], "structure": {"cell": {"a": 4.117}, "sites": [["Tm", "1a", 0, 0, 0], ["Pt", "3c", 0, 0.5, 0.5]], "relaxed_in": "BEEF-vdW", "starting_structure": "a measured one from the Crystallography Open Database", "before_relaxation": {"space_group": "Pm-3m", "cell": {"a": 4.04}, "sites": [["Tm", "1a", 0, 0, 0], ["Pt", "3c", 0, 0.5, 0.5]]}}, "values": {"volume_Å3_per_atom": 17.44, "density_g_per_cm3": 17.95, "formation_energy_eV_per_atom": -1.071, "band_gap_eV": 0.0, "magnetic_order_without_4f_moments": "none"}, "measured": ["Measured at an unlisted temperature: a = 4.040 Å (Erdmann and Keller, Journal of Solid State Chemistry 7, 40, 1973; COD 1523571). The relaxed volume is 5.8% larger."], "notes_on_the_results": {"notes": ["Relaxed TmPt₃: space group Pm-3m, 4 atoms in the primitive cell, 17.44 Å³ per atom, 17.95 g/cm³", "Neighbours: Tm has 12 Pt at 2.91 Å [cuboctahedron]. Pt has 4 Tm at 2.91 Å and 8 Pt at 2.91 Å [cuboctahedron].", "Formation energy: −1.071 eV per atom, from hcp Tm (space group P6_3/mmc) and fcc Pt (space group Fm-3m, ferromagnetic in BEEF-vdW, unlike the real metal).", "Magnetism: no moments. No lower state came from starting with parallel or opposed spins. Tm's 4f moment is left out, since its 4f electrons are held in the core.", "Band gap (BEEF-vdW): none, so it is a metal. The density of states at the Fermi level, averaged over about 0.1 eV, is 0.79 per eV per atom."]}, "run_times": {"this_calculation": ["VASP, BEEF-vdW single point, 10 runs (light settings): from 17 s (4 atoms, 432 k-points) to 91 s (8 atoms, 216 k-points, spin-polarised) on 16 vCPUs, summing to 8.0 min.", "The learned potential PET-OMat, finite-difference Hessian to precondition DFT's relaxation, 2 runs (4 atoms): 9 s each on 4 vCPUs (AMD EPYC).", "VASP, BEEF-vdW relaxation, 2 runs (4 atoms, 3 steps): 54 s (7×7×7 k-mesh) and 2.1 min (1,458 k-points) on 16 vCPUs (AMD EPYC).", "VASP, BEEF-vdW single point with band energies (4 atoms, 686 k-points, bands at 78 k-points): 36 s on 16 vCPUs (AMD EPYC).", "Together these used 3.1 vCPU-hours."]}}